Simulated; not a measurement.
{"fragment": "Si", "formula": "Si", "covered_by": "O*, 12 in the cell, or 11.8 a nm²", "face": "Ru(0001)", "about": "Part of a network of reactions for the thermal atomic layer deposition of Ru on itself. The slab was cut from the crystal at rev-vdW-DF2's lattice (a = 2.711, c = 4.276 Å), and is 6.4 Å thick, with its lowest 50% of atoms held. In rev-vdW-DF2's tests of this slab with Cl, CO and an adatom, a finer k-mesh than the energies' moved an energy of adsorption by up to 0.01 eV (0.5%), a wider cell (where the site was the same) by 0.01 eV (0.6%), and more held layers by 0.07 eV (3.3%), where the percentages are of those energies' mean size.", "method": "Plane-wave PAW DFT in our DFT code. rev-vdW-DF2 made the structures and vibrations, from starts that learned potentials proposed, and r²SCAN+rVV10, optB88-vdW and RPBE are single points on those structures. optB88-vdW is close kin to rev-vdW-DF2, so their agreement shows little. RPBE has no dispersion, so it binds large fragments too weakly, to the slab and to each other. A star marks what is adsorbed. Energies are electronic, with no zero-point energy unless they say so. PET-MAD ran with D3 dispersion. The slab is Ru64, with its lowest 32 atoms held, in a cell of 1.02 nm² by 22.5 Å, with a dipole correction. Its k-mesh is 2×2 shifted for structures and 3×3 shifted for energies, which are extrapolated from a Gaussian smearing of 0.2 eV. Each energy had a search for lower electronic states. rev-vdW-DF2's also tested for a magnet, and the other methods have spin only where it found one. In a bond or a structure the slab's atoms are marked (s) and the layer's (l), and z is from the slab's highest atom under the layer alone. Atoms count as bonded within 1.22 times the sum of their covalent radii plus 0.1 Å, and hollows of different stacking aren't told apart. Wavenumbers are with the slab held still, so by the reduced mass the stretch of a bond to one of its atoms is too low, by up to about half where that atom is much the lighter. The layer is held still too, so the stretch of a heavy atom's bond to one of its light atoms can be several times too low. The layer's copies are spectators, and whatever the equation names is added to them. Every structure has that same count, which stay whole on the slab but are arranged anew, and its energy is taken against the layer alone, as its own search arranged it, which needn't be the lowest way. What is added can squeeze the spectators into the rest of a small cell, which can cost more than on a wide face at this coverage. Only a metal atom that is added, bare or in a complex, may bond to spectators, and not if one of its ligands is their like. Any other bond to one counts as another species, and so as another step. Whether such a layer would form, or last at a process's temperature, isn't tested here.", "the_layer_alone_in_rev-vdW-DF2": {"copies_by_their_bonds": {"O to 3 Ru": 12}}, "known_errors": ["Against 9 binding energies of H, O and small molecules on Ru, Rh and Ir, derived from measurements, the mean absolute error was 0.33 eV (29% of the mean size) in rev-vdW-DF2, 0.49 (43%) in r²SCAN+rVV10, 0.33 (29%) in optB88-vdW and 0.29 (25%) in RPBE. In rev-vdW-DF2, all of them were too strong. RPBE's error is mostly that of NH₃ and two alkanes, which it binds too weakly or not at all. In rev-vdW-DF2, 7 differences between them of over 0.2 eV (0.61 on average) were 25% off, and 100% had the right sign. So rev-vdW-DF2 missed our pass mark (0.2 eV and 25%, with differences under 50% off and 85% right in sign). Trends between faces are barely tested. No measured case had a halogen, a precursor or a large ligand, or was on Mo or a compound.", "No measured case had B, Si, P, a bare cluster or a C–C scission, and the error in an energy of formation grows with each atom.", "That check is of clean faces. Among spectators only two values were checked, water's binding among O on Ru and CO's barrier to burning among O on Rh (with 0.44 of a layer, against the measured 0.5), and the mean absolute error was 0.18 eV (20% of the mean size) in rev-vdW-DF2, 0.33 (37%) in r²SCAN+rVV10, 0.18 (21%) in optB88-vdW and 0.27 (30%) in RPBE. These are too few for a pass.", "A lower arrangement may exist. A fragment that is no step's reactant has seldom had such a start.", "Of 161 random states and tops on covered faces, a search twice as long from another seed found one lower by over 0.1 eV for 29 (18%), by 1.12 eV at most, and only a higher one for 25. It found one for 1 of the 2 that had none.", "In 14 random cases with no spin in the narrower cells, VASP's r²SCAN+rVV10 gave the saddles' heights over their two ends within 0.008 eV of this program's on average (1.0% of their mean size), and 0.04 eV at worst."], "search": "The learned potential PET-MAD relaxed 56 starts, and then 32 changes to the lowest. Some were set aside, as it bonded to a spectator (3 starts). Another learned potential relaxed the lowest again. DFT relaxed 3 of the proposed structures.", "reaction": "SiH4(g) → Si* + 2 H2(g)", "its_energy_eV": {"covered": {"rev-vdW-DF2": -0.11, "r²SCAN+rVV10": -0.01, "optB88-vdW": -0.03, "RPBE": 0.35, "range": "0.46 eV, 368% of their mean size (0.10 eV without RPBE)", "signs": "differ, but only by RPBE's"}, "clean": {"rev-vdW-DF2": -1.25, "r²SCAN+rVV10": -1.3, "optB88-vdW": -1.13, "RPBE": -0.85}}, "rise_from_the_clean_face_eV": {"rev-vdW-DF2": 1.14, "r²SCAN+rVV10": 1.29, "optB88-vdW": 1.11, "RPBE": 1.2, "range": "0.18 eV, 15% of their mean size (0.18 eV without RPBE)", "signs": "agree"}, "in_rev-vdW-DF2": {"bonded": "Si to 3 Ru", "bonded_on_the_clean_face": "Si to 3 Ru", "bonds_to_the_slab_Å": {"Si1–Ru(s)": [2.44, 2.44, 2.45]}, "bader_charge_e": 0.61, "work_function_eV": {"the_layer_alone": 6.48, "with_it": 6.26}, "wavenumbers_cm-1": "161 167 330", "to_the_nearest_spectators_Å": ["Si1–O(l) 3.13", "Si1–O(l) 3.15", "Si1–O(l) 3.15"], "structure_Å": "Si1 0.00 0.00 1.90; Ru(s) -0.02 -1.49 -0.04; Ru(s) -1.30 0.75 -0.03; Ru(s) 1.28 0.76 -0.04; O(l) -2.65 1.53 1.22; O(l) -0.05 -3.07 1.20; O(l) 2.63 1.58 1.20"}, "run_times": ["a search for a fragment's layers with the learned potential PET-MAD (82 atoms): 707 s on 16 vCPUs (AMD EPYC).", "anneals by molecular dynamics, and relaxations with a learned potential, and not DFT (76 atoms): 113 s on one shared H100.", "relaxations with a learned potential, and not DFT, 2 runs (76 to 77 atoms): 1 s each on one shared H100.", "rev-vdW-DF2 relaxation of a slab in our DFT code, 7 runs (76 to 77 atoms): 34 to 134 s each on 16 vCPUs (AMD EPYC, Intel Xeon).", "rev-vdW-DF2 single point on a slab in our DFT code, with a search for lower electronic states, 3 runs (76 to 77 atoms): 17 to 773 s each on 16 vCPUs (AMD EPYC, Intel Xeon).", "a search for a fragment's poses with the learned potential PET-MAD (65 atoms): 25 s on 16 vCPUs (AMD EPYC).", "a search for a fragment's poses among spectators with the learned potential PET-MAD (77 atoms): 157 s on 16 vCPUs (Intel Xeon).", "r²SCAN+rVV10 single point on a slab in our DFT code, with a search for lower electronic states, 2 runs (76 to 77 atoms): 132 to 173 s each on 16 vCPUs (AMD EPYC).", "optB88-vdW single point on a slab in our DFT code, with a search for lower electronic states, 2 runs (76 to 77 atoms): 44 to 54 s each on 16 vCPUs (AMD EPYC).", "RPBE single point on a slab in our DFT code, with a search for lower electronic states, 2 runs (76 to 77 atoms): 33 to 80 s each on 16 vCPUs (AMD EPYC, Intel Xeon).", "rev-vdW-DF2 force constants of an adsorbate by finite differences in our DFT code (77 atoms): 161 s on 16 vCPUs (Intel Xeon)."]}